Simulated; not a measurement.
{"formula": "FeOCl", "space_group": "Pmmn", "property": "band gap and magnetic moments under pressure", "method": {"name": "r²SCAN+U+rVV10 (U = 2.5 eV on Fe), from cells of slightly less and more volume with the shape and atoms relaxed, at 0 K", "program": "dft", "known_error": "In our tests of r²SCAN on nine mostly stiff crystals without moments, the gap's dE/d ln V was on average 1.0 eV from the measured one and its dE/dP 7 meV per GPa, though a soft crystal's error per GPa can be many times that, and those tests say nothing of a magnet's slopes."}, "notes": ["Its molecules, chains or layers are only weakly bound to one another, so the modulus, and any slope per GPa, is rough.", "The remaining notes are on the crystal's structure and ground state.", "In our tests on oxides, the gap in r²SCAN with a U missed measured ones by 0.5 eV on average, and was about as often too wide as too narrow.", "r²SCAN+U+rVV10 can choose the wrong magnetic order, or give one to a crystal that really has none."], "caution": "Some of these results are doubtful; see the notes after them.", "structure": {"origin_choice": 2, "cell": {"a": 3.297, "b": 3.779, "c": 7.9}, "sites": [["Fe", "2a", 0.25, 0.25, 0.1155], ["O", "2b", 0.25, 0.75, 0.048], ["Cl", "2b", 0.25, 0.75, 0.668]], "relaxed_in": "r²SCAN+U+rVV10 (U = 2.5 eV on Fe)", "starting_structure": "a measured one from the Crystallography Open Database"}, "values": {"gap_slope_with_pressure_meV_per_GPa": -20.2, "gap_slope_with_log_volume_eV": 0.62, "least_direct_gap_slope_with_log_volume_eV": 0.63, "log_moment_slope_with_log_volume": 0.03, "hydrostatic_bulk_modulus_GPa": 30.7}, "measured": ["Measured: bulk modulus 45 GPa (FeOCl type, 6 K, XRD equation of state)."], "ground_state": {"method": "r²SCAN+U+rVV10", "program": "dft", "energy_above_hull_meV_per_atom": 1, "band_gap_eV": 2.14, "magnetic_order": "antiferromagnetic"}, "notes_on_the_results": {"notes": ["With 2% less and more volume (steps of 0.02 in ln V), and the shape and atoms relaxed, in the same magnetic order, the pressure changes by +0.71 and −0.52 GPa, which is a bulk modulus of 30.7 GPa. Each 1% of volume changes a by 0.08%, b by 0.08% and c by 0.84%.", "The r²SCAN+U+rVV10 gap changes by −13 meV when squeezed and by +12 meV when stretched, so dE/d ln V is 0.62 eV and dE/dP is −20.2 meV per GPa.", "The least direct gap changes by −13 meV when squeezed and by +12 meV when stretched, so its dE/d ln V is 0.63 eV and its dE/dP is −20.5 meV per GPa.", "The integral of the spin density's size, which is 1.56 μB per atom, changes by −0.07% when squeezed and by +0.06% when stretched, so d ln m/d ln V is 0.03.", "A slope of under 1 eV in the volume is within the method's error, so even its sign is unsure.", "The remaining notes are on the crystal's structure and ground state.", "In its magnetic order, a distortion strains the crystal by up to 0.3%, which is averaged out in the structure that is given."]}, "run_times": {"this_property": ["r²SCAN+U+rVV10 relaxation in a fixed cell, 7 runs (12 atoms, 192 k-points, spin-polarised): from 12 s (1 step) to 33 s (5 steps) on 16 vCPUs (AMD EPYC), summing to 2.8 min.", "r²SCAN+U+rVV10 single point with band energies, 3 runs (12 atoms, 192 k-points, spin-polarised): from 14 s to 17 s (both of those: bands at 66 k-points) on 16 vCPUs (AMD EPYC), summing to 46 s.", "Together these used 57 vCPU-minutes."]}}